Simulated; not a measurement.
{"formula": "CaMn2P2", "space_group": "P-3m1", "property": "magnetic ground state among collinear orders", "method": {"name": "r²SCAN", "program": "dft", "known_error": "On insulators without a U in our tests, it told rightly whether a magnet has a net moment or is an antiferromagnet in 124 of 135, missed measured ordered moments by 0.4 μB on average, and gave an order to 9 of 22 that really have none."}, "notes": ["The moments are spins alone, and a site's is that within a sphere whose radius is about 0.4 of its atom's shortest bond."], "caution": "Some of these results are doubtful; see the notes after them.", "structure": {"cell": {"a": 4.049, "c": 6.835}, "sites": [["Ca", "1a", 0, 0, 0], ["Mn", "2d", "1/3", "2/3", 0.3738], ["P", "2d", "1/3", "2/3", 0.734]], "relaxed_in": "r²SCAN", "starting_structure": "a calculated one from the Materials Project"}, "values": {"magnetic_order": "antiferromagnetic", "kind_of_order_is_decided_in_this_method": true, "net_moment_μB_per_formula_unit": 0.0, "site_moments_μB": {"Mn": [3.84, -3.84]}, "list_of_orders": [{"order": "the ground state's order (spins opposed in 2/3 of the Mn–Mn pairs at 2.91 Å, 1/3 at 4.98 Å and 1/3 at 5.62 Å)", "energy_meV_per_magnetic_atom": -446}, {"order": "spins opposed in 2/3 of the Mn–Mn pairs at 2.91 Å, none at 4.98 Å and 1/3 at 5.62 Å", "energy_meV_per_magnetic_atom": -433}, {"order": "spins opposed in all of the Mn–Mn pairs at 2.91 Å, all at 4.98 Å and all at 5.62 Å", "energy_meV_per_magnetic_atom": -430}, {"order": "spins opposed in 2/3 of the Mn–Mn pairs at 2.91 Å, none at 4.98 Å and 2/3 at 5.62 Å", "energy_meV_per_magnetic_atom": -426}, {"order": "parallel spins", "energy_meV_per_magnetic_atom": 0}]}, "measured": ["The measured magnetic order is antiferromagnetic, in a cycloid with k = (1/6, 1/6, 0), at 6 K, by neutron diffraction, on a single crystal (Islam et al., arXiv:2205.04492, 2022).", "The measured ordered moment of its Mn atoms is 4.2 ± 0.5 μB, at a low temperature, by neutron diffraction, on a single crystal (Islam et al., arXiv:2205.04492, 2022).", "A real order can be non-collinear, or repeat over a longer distance than any of the few arrangements that are calculated.", "An ordered moment that is measured by neutrons includes the orbital part, and in an antiferromagnet is lowered by zero-point fluctuations of the spins, while a calculated one is the spin within a sphere."], "ground_state": {"method": "r²SCAN", "program": "dft", "energy_above_hull_meV_per_atom": 0}, "notes_on_the_results": {"notes": ["By their coarse meshes of k-points, the list's energies can be several meV off.", "Spins are opposed in 2/3 of the Mn–Mn pairs at 2.91 Å and in 2/3 at 4.05 Å.", "This is the lowest state found from 20 collinear starts. The list's distances and energies, per Mn, are from rougher runs with fewer k-points, on one structure close to the final one. With the two compared states relaxed and with the full k-points, this state lies 407 meV per Mn below parallel spins. The list leaves out further states, from −412 up. In the list, the states at −430 and 0 are metals.", "In its magnetic order, a distortion strains the crystal by up to 0.3% and shifts atoms by up to 0.03 Å, which is averaged out in the structure that is given.", "Without a U, the gap in r²SCAN of a compound with moments on an open d shell can be several times too narrow."]}}